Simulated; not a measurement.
{"formula": "Rb2NiAs2", "space_group": "Cmcm", "property": "relaxed structure and formation energy", "method": {"name": "r²SCAN+rVV10", "program": "dft"}, "notes": ["A learned potential took the relaxation's first steps, and DFT finished it. No distortion of lower symmetry was looked for, except any that an order of spins or orbitals brings, so the crystal may be unstable against one.", "The hull is built from a list of measured and predicted phases of these elements, in the same method. Most of those were relaxed by a learned potential and then loosely by DFT, which in a few left the potential's cell as it was.", "In our tests the cohesive energies of 22 transition metals missed by 0.4 eV per atom on average, and a compound carries its elements' errors in proportion.", "A label such as Rb1 counts that element's sites, in the structure's order.", "The formation energy is relative to bcc Rb, ferromagnetic fcc Ni and grey As.", "Our list of phases has no other structure of this formula, so none was compared.", "The relaxed crystal is itself among the listed phases, one from the Materials Project."], "caution": "Some of these results are doubtful; see the notes after them.", "values": {"formation_energy_eV_per_atom": -0.517, "energy_above_hull_meV_per_atom": 0, "cohesive_energy_eV_per_atom": 3.06, "band_gap_eV": 0.45, "gap_is_direct": false, "least_direct_gap_eV": 0.48, "density_g_per_cm3": 4.48, "volume_Å3_per_atom": 28.14, "magnetic_order": "none", "dimensions_of_bonding": 3, "is_polar": false, "nearest_neighbours_Å": {"Ni–As": 2.34, "Rb–Ni": 3.28, "Rb–As": 3.48}, "neighbours": {"Rb1": "2 Ni at 3.28 Å, 6 As (2 at 3.51 and 4 at 3.55 Å) and 4 Rb (2 at 3.76 and 2 at 4.03 Å)", "Rb2": "6 As (2 at 3.48 and 4 at 3.67 Å), 6 Rb (2 at 3.76, 2 at 3.98 and 2 at 4.03 Å) and 4 Ni at 3.94 Å", "Ni": "4 As at 2.34 Å, 2 Ni at 2.94 Å and 2 Rb at 3.28 Å", "As": "2 Ni at 2.34 Å, 1 As at 2.42 Å and 6 Rb at 3.48 to 3.67 Å"}, "lowest_mixture_of_other_formulas": [{"formula": "RbNi2As2", "space_group": "C2/m", "share_of_atoms": 0.5, "formation_energy_eV_per_atom": -0.449, "structure_is_from": "OQMD"}, {"formula": "Rb5As4", "space_group": "C2/m", "share_of_atoms": 0.386, "formation_energy_eV_per_atom": -0.565, "structure_is_by_analogy": true}, {"formula": "Rb3As", "space_group": "P6_3/mmc", "share_of_atoms": 0.114, "formation_energy_eV_per_atom": -0.417, "structure_is_from": "the Materials Project"}], "energy_above_that_mixture_meV_per_atom": -27}, "structure": {"cell": {"a": 6.802, "b": 14.059, "c": 5.885}, "sites": [["Rb", "4c", 0, 0.2085, 0.25], ["Rb", "4c", 0, 0.5952, 0.25], ["Ni", "4a", 0, 0, 0], ["As", "8g", 0.1776, 0.9031, 0.25]], "relaxed_in": "r²SCAN+rVV10", "before_relaxation": {"source": "a calculated one from the Materials Project", "space_group": "Cmcm", "cell": {"a": 6.894, "b": 14.279, "c": 5.913}, "sites": [["Rb", "4c", 0, 0.2083, 0.25], ["Rb", "4c", 0, 0.5914, 0.25], ["Ni", "4a", 0, 0, 0], ["As", "8g", 0.1753, 0.9043, 0.25]]}}, "notes_on_the_results": {"notes": ["With a gap as narrow as this crystal's, r²SCAN+rVV10 can put the wrong valley lowest, as it does in Ge.", "Through its 4 As, Ni shares edges with 2 Ni. That count leaves out Rb.", "No moments survive from a start with parallel spins.", "The band gap is indirect, from Γ to a point near k = (0.49, 0.07, 0.02). The least direct gap lies at a point near k = (0.5, 0, 0). Here k is in the reciprocal axes of the conventional cell.", "In r²SCAN+rVV10, a gap as narrow as this crystal's is often half the real one, or less."], "on_the_method": {"known_error": "On compounds with a large volume per atom in our tests, it missed measured formation enthalpies by 0.06 eV per atom and volumes by 1.7% on average. Its competing phases and elements may have used any of our builds. Put on one zero, their energies agreed within 0.13 meV per atom in nine of ten, but about one magnetic run in fifty ended in another state."}}, "run_times": {"relaxation_and_ground_state": ["r²SCAN+rVV10 single point, 3 runs (10 atoms): from 25 s (36 k-points, spin-polarised) to 33 s (192 k-points) on 4 vCPUs (Intel Xeon), summing to 89 s.", "r²SCAN+rVV10 relaxation (10 atoms, 80 k-points, 6 steps): 9 s on 16 vCPUs (Intel Xeon).", "r²SCAN+rVV10 single point with band energies (10 atoms, 96 k-points, bands at 97 k-points): 15 s on 16 vCPUs (Intel Xeon).", "r²SCAN+rVV10 single point with band energies, 2 runs (10 atoms, 96 k-points): 20 s (bands at 15 k-points) and 22 s (bands at 26 k-points) on 4 vCPUs (Intel Xeon).", "Together these used 15 vCPU-minutes."]}}